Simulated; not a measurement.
{"formula": "Zr3Ga", "space_group": "I4/mmm", "property": "optical response and colour of a metal", "method": {"name": "r²SCAN", "program": "dft", "known_error": "In our tests on 21 metals, its reflectance near 633 nm missed the measured one by 4 percentage points in the median, but by 19 to 28 in copper, TiN and AuAl₂, and in an earlier test by 38 in VN."}, "notes": ["The spectrum is that of independent particles, without local fields or spin–orbit coupling. The free electrons' damping isn't calculated, but taken as 0.1 eV. The transitions between bands are smeared by 0.1 eV, and their lifetimes, which would smooth peaks and dips, are left out.", "A reflectance is a flat surface's at normal incidence, and the colour is that of its mirror reflection in daylight. They and ε are means over polarisations. The film is free-standing and has that mean ε, and the sunlight is AM1.5G. The sphere is far smaller than the wavelength, and a value for a range is a mean over photon energy. The dip is the lowest clear local minimum from 390 to 750 nm, and its place is only rough.", "The lowest plasmon is taken as the first energy at which ε₁ rises through zero with an ε₂ under 2, or under 5 if that zero is sharp. The strongest peak of energy loss can lie far higher. Over 8 eV ε₁ often grazes zero, so the plasmon can be many eV wide, and another zero could have counted. Its energy hasn't been tested against measurement."], "caution": "The crystal's structure or ground state is in some doubt; see the notes after the results.", "values": {"unscreened_plasma_energy_of_free_electrons_eV": 3.85, "least_unscreened_plasma_energy_over_polarisations_eV": 2.63, "polarisation_of_plasmon_and_onset": "across c", "lowest_plasmon_eV": 16.27, "interband_onset_eV": null, "reflectance_percent": {"450 nm": 56, "550 nm": 53, "633 nm": 55, "650 nm": 55}, "permittivity_at_633_nm": {"ε1": 0.68, "ε2": 22}, "dip_in_reflectance": {"wavelength_nm": 420, "reflectance_percent": 52}, "interband_ε2": {"0.5 eV": 79, "0.75 eV": 60, "1 eV": 46, "1.25 eV": 34, "1.5 eV": 27, "2 eV": 22, "3 eV": 16, "5 eV": 9.6}, "colour_CIELAB": {"L*": 79, "a*": 0, "b*": -1, "C*": 1}, "sunlight_absorbed_by_an_opaque_piece_percent": 39, "daylight_through_a_10_nm_film_percent": 20, "width_of_hyperbolic_range_eV": 0.0, "absorption_of_a_small_sphere_in_water_um2_per_um3": {"400 to 700 nm": 13, "700 to 1350 nm": 4.6}, "mean_interband_ε2_from_800_to_2500_nm": 47}, "structure": {"cell": {"a": 4.242, "c": 9.242}, "sites": [["Zr", "2a", 0, 0, 0], ["Zr", "4d", 0, 0.5, 0.25], ["Ga", "2b", 0, 0, 0.5]], "relaxed_in": "r²SCAN", "starting_structure": "a calculated one from the Alexandria database"}, "ground_state": {"method": "r²SCAN", "program": "dft", "energy_above_hull_meV_per_atom": 80, "magnetic_order": "none"}, "notes_on_the_results": {"notes": ["The free electrons' plasma energy is 3.85 eV (4.3 across c and 2.6 along c). The plasmon is given for light polarised across c, where the crystal conducts best. That polarisation's ε₁ first rises through zero at 2.16 eV, but with an ε₂ of 18 that is too damped to count as a plasmon. The lowest zero that is sharp, or has little loss, is the plasmon at 16.27 eV.", "For light polarised across c, the ε₂ of the transitions between bands is already over 1 at 0.3 eV, the lowest energy that is looked at, so no onset is given. A clear window, in which it stays under 1 just above the plasmon, is looked for only where the plasmon lies under 5 eV.", "At 633 nm, by axis, ε is −1.3 + 19i across c and 4.7 + 27i along c. Depending on the polarisation, it reflects 54% across c and 56% along c, a contrast of 2 points.", "The absorption of a small sphere of it in water has no strong, clear peak between 0.5 and 5 eV, but rises to 55 μm² per μm³ by 5 eV. The sphere's plasmon needs ε₁ near −3.5 and a small ε₂.", "From 0.3 eV, the lowest energy that is looked at, to 1.39 eV, ε₁ is negative for one polarisation and positive for another, and that is the widest of several such stretches. But to count as hyperbolic it has to be larger in size than ε₂ in both, and no such range is 0.05 eV wide. Within that stretch it comes nearest at 1.16 eV, where ε is −16 + 37i across c and 7.5 + 40i along c.", "The remaining notes are on the crystal's structure and ground state.", "Another structure of this formula, one from the Materials Project in space group Pm-3m, lies 34 meV per atom below the crystal."]}, "run_times": {"this_property": ["r²SCAN single point with independent-particle optics (4 atoms, 800 k-points, 400-point k-mesh for the optics, 65 bands, k·p interpolation between the k-points): 34 s on 4 vCPUs (Intel Xeon)."]}}